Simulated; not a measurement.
{"material": "amorphous SiO₂/largely crystalline HfO₂ with an oxide layer of 75% Mg and 25% Li", "family": "dipole layers between amorphous silica and largely crystalline hafnia", "design": {"dopant": "Mg", "codopant": "Li", "share": 25}, "added_cations_1e14_per_cm2": {"Li": 1.81, "Mg": 5.44}, "method": "Learned potentials made this structure. NEP89 quenched the two films, and PET-MAD relaxed them, and then, with every mass set to 25 u, melted the middle of the stack at 5000 K, held it at 3200 K for 4.5 ps, cooled it to 1400 K in 9 ps and then to 100 K, and relaxed it. r²SCAN at 500 eV (PAW, Γ point, dipole correction) then relaxed it for up to 12 steps, towards 0.12 eV/Å. Atoms tagged 0 stayed where the potentials put them, and those tagged 2 moved as one body. The undoped stacks' and crystalline oxides' values were calculated beforehand in the DFT code, with the same PAW files. A threshold shift is the vacuum step of a blank, which is the same stack with a layer of HfO₂, less this stack's.", "check_against_measurements": "This method missed its check: for six elements, differences between mean shifts were 0.32 V off, where 0.25 was allowed and predicting no change gives 0.44. That supports a large change's direction, and not its size. The other quantities are unchecked. No measured shift was compared for Li.", "limits": "There is no silicon channel, gate metal or fixed charge, and the layer was put at the interface by hand. The potentials have no explicit long-range electrostatics. PET-MAD's energies favour large dipoles more than r²SCAN's do, so it probably exaggerates differences between layers. The slab's free faces can set its gap. The melt's height is fixed by an assumed volume for each oxide, which the added thickness mostly repeats.", "note": "This is one small glass. Its step scatters from glass to glass by 0.6 to 1.2 V, depending on the layer, so only the mean of many is a prediction. A state's shares are as the DFT code divides it among the atoms, and another division would give other shares.", "zero_of_the_shifts": "The blank only adds HfO₂ to HfO₂, which should shift nothing, yet its vacuum step lies 0.26 ± 0.05 V from that of the stack with no layer, for an unknown cause. So the zero of these shifts is unsure by about that much, and those from the blank were mostly more negative than the measured ones.", "threshold_shift_of_all_cells_V": {"mean": -0.521, "standard_error": 0.086, "cells": 126, "mean_from_the_stack_with_no_layer": -0.262}, "r2SCAN": {"vacuum_step_hafnia_less_silica_eV": 0.413, "slab_gap_eV": 3.604, "highest_filled_state_shares": {"O": 0.95, "Si": 0.0, "Hf": 0.02, "Li": 0.0, "Mg": 0.02}, "lowest_empty_state_shares": {"O": 0.66, "Si": 0.28, "Hf": 0.01, "Li": 0.03, "Mg": 0.03}, "threshold_shift_V": -0.867, "largest_force_left_eV_per_angstrom": 0.093, "dopants": {"Li": {"effective_coordination_number": 2.61, "oxygen_bond_angstrom": 1.949, "share_of_its_oxygens_on_Si": 1.0, "share_of_its_oxygens_on_Hf": 0.0}, "Mg": {"effective_coordination_number": 3.99, "oxygen_bond_angstrom": 2.017, "share_of_its_oxygens_on_Si": 0.7, "share_of_its_oxygens_on_Hf": 0.55}}, "Si_O_Si_bridges": 38, "oxygens_on_one_Si": 20, "O_O_bonds": 0}, "structure_from_the_learned_potentials": {"cell_angstrom": [10.5, 10.5, 28.0], "elements": "O O Si Si Si O O O Si O O Si O O Si O Si O Si Si O O O O O Si O Si O O O O Si O Si Si O O Si O O O O Si O O O O O O Si O O Si O O O O O O Si O Si O Si Si O O O Si Si O O O O O O O Hf O O Hf O Hf O Hf Hf O Hf O Hf Hf O O Hf O O O Hf O O O O O O Hf O O Hf O O Hf O O Hf O Hf O Hf O Hf Hf Hf O Hf O Hf O O O Hf O O O O O O O O O Hf O O Hf Li O O Mg Mg O O O Mg Mg Mg O O Li Mg", "tags": "111000111001100110111010000111100000001000100111101011110011111010111000221111211121221112211211222122211221112111112111122122111212121122111112111111111111111", "positions_angstrom": [[4.756, 9.395, 10.672], [9.202, 1.507, 10.422], [0.921, 8.203, 9.742], [5.177, 0.056, 6.924], [10.236, 8.836, 7.31], [8.065, 0.122, 8.623], [5.032, 3.74, 13.626], [1.257, 0.484, 10.672], [6.163, 9.328, 14.734], [1.141, 4.42, 7.703], [4.697, 5.555, 5.743], [0.201, 1.733, 10.981], [10.08, 1.982, 14.961], [2.021, 5.082, 5.338], [1.091, 3.98, 6.137], [0.561, 8.245, 11.317], [3.139, 6.569, 12.982], [6.965, 6.523, 6.886], [8.039, 0.323, 10.24], [4.783, 5.243, 9.509], [1.067, 6.568, 9.295], [5.476, 10.496, 8.487], [8.377, 6.589, 9.403], [4.266, 1.364, 6.524], [8.49, 2.088, 6.894], [3.159, 6.142, 5.869], [2.283, 10.496, 5.553], [5.1, 0.336, 10.007], [9.872, 7.988, 13.67], [1.192, 2.704, 9.989], [4.697, 6.916, 9.505], [9.384, 10.019, 6.514], [2.674, 8.983, 6.067], [4.204, 9.258, 6.644], [2.622, 1.268, 6.537], [8.585, 3.684, 6.55], [8.774, 4.814, 7.731], [2.877, 6.382, 7.456], [2.224, 1.377, 9.67], [6.706, 0.15, 6.317], [2.934, 7.616, 5.185], [1.292, 8.655, 6.898], [1.158, 9.974, 13.319], [8.154, 0.487, 7.045], [1.854, 2.555, 5.958], [8.19, 9.615, 11.214], [3.159, 4.764, 9.457], [6.634, 8.115, 13.788], [5.339, 4.607, 10.835], [9.471, 7.399, 7.117], [3.419, 3.905, 13.788], [7.084, 4.106, 5.959], [7.62, 6.262, 12.001], [9.25, 1.959, 16.346], [6.482, 1.1, 10.569], [3.287, 7.388, 11.608], [10.009, 3.853, 5.704], [5.543, 4.683, 8.107], [4.604, 9.188, 15.428], [9.924, 5.145, 11.425], [8.467, 5.549, 10.76], [2.503, 8.676, 9.528], [0.717, 8.461, 12.938], [2.164, 1.002, 8.097], [3.856, 8.082, 10.28], [2.068, 5.464, 8.519], [0.136, 2.374, 12.44], [3.793, 1.34, 10.129], [5.967, 0.325, 13.993], [8.352, 6.4, 7.749], [6.032, 5.204, 6.633], [10.206, 9.215, 8.89], [9.254, 3.345, 21.17], [1.748, 10.206, 20.552], [9.66, 0.522, 17.093], [4.629, 6.644, 17.348], [7.211, 0.584, 18.258], [1.875, 3.318, 17.172], [3.191, 8.606, 21.0], [2.749, 2.479, 13.399], [9.984, 1.76, 19.378], [8.297, 9.342, 17.542], [9.833, 8.689, 22.815], [5.73, 3.866, 19.985], [1.779, 1.611, 22.477], [2.96, 1.569, 20.814], [3.513, 8.525, 17.185], [4.876, 5.746, 19.962], [6.329, 5.476, 13.57], [4.008, 3.388, 20.966], [8.565, 1.426, 20.966], [0.583, 0.068, 18.841], [2.111, 6.988, 16.833], [6.689, 4.762, 21.711], [5.869, 10.348, 19.807], [7.045, 4.038, 18.379], [9.645, 7.039, 20.929], [7.091, 7.752, 22.742], [5.816, 6.626, 21.79], [4.529, 6.429, 13.724], [9.759, 10.181, 20.675], [1.384, 3.561, 20.677], [1.86, 8.657, 22.63], [4.649, 1.257, 18.814], [2.649, 5.0, 12.737], [0.505, 6.932, 22.39], [1.602, 6.821, 20.692], [1.973, 1.756, 19.066], [6.062, 7.281, 18.678], [2.142, 5.197, 18.873], [1.771, 5.036, 22.7], [3.138, 1.721, 17.323], [7.643, 7.117, 17.442], [7.646, 2.158, 16.004], [6.261, 2.223, 17.578], [2.327, 10.237, 17.626], [8.598, 5.249, 20.931], [2.739, 8.134, 19.082], [0.548, 3.483, 18.737], [4.922, 1.83, 16.128], [0.837, 6.9, 18.536], [2.902, 5.182, 20.991], [0.391, 3.394, 22.371], [3.13, 4.519, 15.255], [8.261, 8.549, 21.337], [9.775, 1.429, 22.658], [1.196, 1.331, 14.033], [9.935, 5.158, 19.23], [4.506, 3.639, 18.041], [7.258, 10.342, 21.334], [3.32, 5.069, 17.159], [9.795, 5.22, 22.711], [2.456, 1.002, 15.499], [5.275, 8.397, 20.553], [7.281, 6.705, 20.304], [7.498, 8.906, 19.324], [3.821, 6.772, 22.052], [4.186, 0.03, 21.238], [7.302, 9.506, 15.893], [6.701, 2.13, 20.361], [8.524, 5.255, 16.628], [10.282, 8.753, 18.344], [6.917, 5.262, 15.383], [0.567, 10.279, 22.264], [1.255, 4.666, 11.37], [5.206, 9.077, 18.164], [7.426, 3.581, 13.048], [6.484, 2.3, 14.331], [4.198, 0.55, 14.778], [9.562, 3.338, 17.195], [1.81, 7.344, 13.646], [10.16, 6.417, 16.929], [8.131, 8.184, 12.561], [0.243, 6.616, 15.04], [9.364, 4.014, 13.173], [9.528, 5.085, 14.831], [7.969, 4.122, 10.199], [9.532, 3.759, 9.32], [6.647, 3.235, 11.229]]}, "structure_after_r2SCAN": {"cell_angstrom": [10.5, 10.5, 28.0], "elements": "O O Si Si Si O O O Si O O Si O O Si O Si O Si Si O O O O O Si O Si O O O O Si O Si Si O O Si O O O O Si O O O O O O Si O O Si O O O O O O Si O Si O Si Si O O O Si Si O O O O O O O Hf O O Hf O Hf O Hf Hf O Hf O Hf Hf O O Hf O O O Hf O O O O O O Hf O O Hf O O Hf O O Hf O Hf O Hf O Hf Hf Hf O Hf O Hf O O O Hf O O O O O O O O O Hf O O Hf Li O O Mg Mg O O O Mg Mg Mg O O Li Mg", "tags": "111000111001100110111010000111100000001000100111101011110011111010111000221111211121221112211211222122211221112111112111122122111212121122111112111111111111111", "positions_angstrom": [[4.716, 9.399, 10.658], [9.186, 1.612, 10.281], [0.906, 8.193, 9.702], [5.177, 0.056, 6.924], [10.236, 8.836, 7.31], [8.065, 0.122, 8.623], [4.871, 3.638, 13.33], [1.227, 0.517, 10.633], [5.875, 9.321, 14.406], [1.141, 4.42, 7.703], [4.697, 5.555, 5.743], [0.185, 1.786, 10.859], [9.813, 1.928, 14.664], [2.021, 5.082, 5.338], [1.091, 3.98, 6.137], [0.471, 8.199, 11.239], [2.986, 6.468, 12.829], [6.965, 6.523, 6.886], [8.033, 0.39, 10.22], [4.774, 5.313, 9.481], [1.067, 6.567, 9.264], [5.476, 10.496, 8.487], [8.319, 6.623, 9.371], [4.266, 1.364, 6.524], [8.49, 2.088, 6.894], [3.159, 6.142, 5.869], [2.283, 10.496, 5.553], [5.09, 0.33, 10.004], [9.729, 7.938, 13.569], [1.226, 2.737, 9.92], [4.686, 6.978, 9.413], [9.384, 10.019, 6.514], [2.674, 8.983, 6.067], [4.204, 9.258, 6.644], [2.622, 1.268, 6.537], [8.585, 3.684, 6.55], [8.774, 4.814, 7.731], [2.877, 6.382, 7.456], [2.237, 1.397, 9.659], [6.706, 0.15, 6.317], [2.934, 7.616, 5.185], [1.292, 8.655, 6.898], [1.033, 9.898, 13.209], [8.154, 0.487, 7.045], [1.854, 2.555, 5.958], [8.233, 9.724, 11.232], [3.185, 4.764, 9.416], [6.352, 8.115, 13.45], [5.298, 4.773, 10.869], [9.471, 7.399, 7.117], [3.265, 3.768, 13.508], [7.084, 4.106, 5.959], [7.568, 6.253, 11.907], [8.979, 1.893, 16.05], [6.466, 1.123, 10.528], [3.21, 7.337, 11.494], [10.009, 3.853, 5.704], [5.543, 4.683, 8.107], [4.316, 9.196, 15.08], [9.789, 4.983, 11.213], [8.339, 5.514, 10.661], [2.471, 8.712, 9.483], [0.583, 8.387, 12.852], [2.164, 1.002, 8.097], [3.817, 8.098, 10.229], [2.068, 5.464, 8.519], [0.071, 2.46, 12.289], [3.802, 1.358, 10.117], [5.711, 0.313, 13.658], [8.352, 6.4, 7.749], [6.032, 5.204, 6.633], [10.206, 9.215, 8.89], [8.946, 3.304, 20.831], [1.44, 10.165, 20.212], [9.39, 0.461, 16.776], [4.308, 6.604, 17.015], [6.939, 0.51, 17.938], [1.577, 3.295, 16.853], [2.882, 8.565, 20.661], [2.644, 2.311, 13.119], [9.708, 1.717, 19.065], [8.001, 9.266, 17.222], [9.524, 8.648, 22.476], [5.422, 3.85, 19.656], [1.47, 1.57, 22.137], [2.651, 1.528, 20.474], [3.212, 8.496, 16.836], [4.556, 5.714, 19.625], [6.143, 5.42, 13.307], [3.7, 3.347, 20.627], [8.257, 1.385, 20.627], [0.29, 0.03, 18.497], [1.786, 6.924, 16.455], [6.381, 4.721, 21.372], [5.563, 10.284, 19.469], [6.765, 4.066, 18.054], [9.337, 6.998, 20.59], [6.783, 7.711, 22.402], [5.508, 6.585, 21.451], [4.338, 6.319, 13.62], [9.451, 10.14, 20.336], [1.075, 3.52, 20.338], [1.551, 8.616, 22.291], [4.361, 1.202, 18.488], [2.514, 4.907, 12.488], [0.197, 6.891, 22.051], [1.294, 6.78, 20.352], [1.681, 1.727, 18.73], [5.744, 7.228, 18.342], [1.845, 5.165, 18.541], [1.463, 4.995, 22.36], [2.894, 1.726, 17.038], [7.332, 7.086, 17.125], [7.384, 2.088, 15.727], [6.009, 2.173, 17.303], [2.053, 10.192, 17.306], [8.29, 5.208, 20.592], [2.441, 8.081, 18.73], [0.258, 3.442, 18.416], [4.7, 1.799, 15.829], [0.545, 6.879, 18.256], [2.594, 5.141, 20.652], [0.082, 3.353, 22.032], [2.921, 4.345, 14.966], [7.953, 8.508, 20.997], [9.466, 1.388, 22.319], [0.985, 1.274, 13.827], [9.617, 5.102, 18.908], [4.203, 3.595, 17.727], [6.95, 10.301, 20.995], [3.02, 5.034, 16.839], [9.487, 5.179, 22.372], [2.226, 1.004, 15.256], [4.967, 8.356, 20.214], [6.966, 6.663, 19.97], [7.178, 8.841, 18.991], [3.512, 6.731, 21.712], [3.878, -0.011, 20.899], [7.033, 9.472, 15.552], [6.411, 2.104, 19.922], [8.258, 5.209, 16.408], [9.99, 8.718, 18.042], [6.706, 5.205, 15.114], [0.258, 10.238, 21.925], [1.079, 4.501, 11.288], [4.905, 9.027, 17.808], [7.289, 3.524, 12.861], [6.263, 2.247, 14.084], [3.944, 0.592, 14.435], [9.278, 3.261, 16.905], [1.66, 7.237, 13.483], [9.83, 6.424, 16.717], [8.014, 8.188, 12.471], [0.103, 6.543, 14.93], [9.205, 3.913, 13.08], [9.36, 5.03, 14.659], [7.73, 4.155, 10.043], [9.355, 3.682, 9.402], [6.473, 3.225, 11.113]]}, "run_times": ["melt and quench of 2 cells with the learned potential PET-MAD, 64 runs (159 atoms): 2,486 to 4,878 s each on 4 vCPUs (AMD EPYC, Intel Xeon).", "r²SCAN relaxation, 127 runs (159 atoms): 87 to 1,360 s each on 16 vCPUs (AMD EPYC, Intel Xeon).", "HSE06 single point, 4 runs (159 atoms): 569 to 758 s each on 16 vCPUs (Intel Xeon)."]}